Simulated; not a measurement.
{"formula": "NaInSe2", "space_group": "R-3m", "property": "the gap in a hybrid made for molecules, with unscreened exchange at long range", "method": {"name": "a long-range corrected hybrid, starting from the crystal as relaxed in r²SCAN", "program": "dft", "settings": {"hybrid": "CAM-B3LYP"}, "run_in": "CAM-B3LYP", "as_run": ["The DFT code calculated the crystal as relaxed in r²SCAN, with no atom moved, in CAM-B3LYP, which has 19% exact exchange at short range and 65% at long range, with parameters fitted to molecules."], "in_general": "CAM-B3LYP (Yanai et al., 2004) and LC-ωPBE (Vydrov and Scuseria, 2006) lack a crystal's screening. Spin–orbit coupling and zero-point motion are left out. Allowing for those, in our tests CAM-B3LYP's gaps were 1 to 3 eV too wide in semiconductors and main-group oxides, and LC-ωPBE's 4 to 5, reaching 5 and 7 with partly filled d shells. CAM-B3LYP was within about 1 eV in alkali halides and alkaline-earth fluorides. The DFT code gives the levels and the moments. Our own scripts find the band edges, taking levels between the k-mesh's points from a like hybrid of shorter range."}, "notes": ["The DFT code calculated the crystal as relaxed in r²SCAN, with no atom moved, in CAM-B3LYP, which has 19% exact exchange at short range and 65% at long range, with parameters fitted to molecules."], "structure": {"cell": {"a": 3.997, "c": 20.88}, "sites": [["Na", "3a", 0, 0, 0], ["In", "3b", 0, 0, 0.5], ["Se", "6c", 0, 0, 0.2406]], "relaxed_in": "r²SCAN", "starting_structure": "a measured one from the Crystallography Open Database"}, "values": {"band_gap_by_CAM-B3LYP_in_eV": 4.27}, "notes_on_the_results": {"notes": ["Band gap (CAM-B3LYP): 4.27 eV, indirect, from a point near k = (0, 0.13, 1.04) to the zone-boundary point k = (0, 0.5, 1). The least direct gap is 4.46 eV, at Γ. r²SCAN's own gap is 1.49 eV, and its least direct gap is 1.74 eV. Here k is in the reciprocal axes of the conventional cell."]}, "run_times": {"this_calculation": ["CAM-B3LYP single point (4 atoms, 196 k-points): 17 s on 16 vCPUs (AMD EPYC).", "The DFT code, double-range-separated hybrid single point with band energies (4 atoms, 196 k-points, bands at 3 k-points): 79 s on 16 vCPUs (AMD EPYC).", "Together these used 26 vCPU-minutes."]}}